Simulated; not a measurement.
{"formula": "Sb2Se3", "space_group": "Pnma", "property": "point defect", "of": {"defect": "Si on Sb's site", "site": ["Sb", "4c", 0.3552, 0.25, 0.9615]}, "method": {"name": "DD-RSH-CAM supercell at one k-point, with the atoms relaxed from where r²SCAN+rVV10 left them after a search in PBEsol, and corrected for its size, with r²SCAN+rVV10's changes of energy in a larger supercell of 120 atoms", "program": "VASP 6.6.1, with our DFT code for the band gap and the permittivities, and pydefect 0.10.1 for the correction", "known_error": "This sort of defect wasn't checked systematically, but donors' levels deeper than 0.1 eV were 0.4 eV from measured ones on average, and anion vacancies' 0.2 eV; those tests had no larger supercell and no relaxation in the hybrid. This method failed a later check on impurities of many sorts, though it would have passed without the cases in Ge. It missed 6 of 24 measured levels, and we allowed at most a fifth. With each missed one put at a band edge, it was off by 19% of the gap on average, and a guess of mid-gap by 28%. That leaves out 82 more, which it hadn't settled or hadn't been run for. Of the 17 in hosts other than Ge it missed 3, and was off by 14%, against that guess's 25%."}, "notes": ["Only the nearest neighbours are listed, so longer bonds may be left out. An element's sites are numbered in the order in which the structure lists them.", "The remaining notes are on the crystal's structure and ground state.", "Without spin–orbit coupling, a narrow gap in r²SCAN+rVV10 of a compound of Sb, Te, Hg or Tl can be too wide as well as too narrow."], "caution": "Some of these results are doubtful; see the notes after them.", "values": {"host_band_gap_eV": 1.38, "stable_charges": [1, -1], "transition_levels": [{"charges": "+1/-1", "above_valence_band_eV": 1.07, "below_conduction_band_eV": 0.31}]}, "structure": {"cell": {"a": 12.011, "b": 3.989, "c": 11.603}, "sites": [["Sb", "4c", 0.0302, 0.25, 0.1709], ["Sb", "4c", 0.3552, 0.25, 0.9615], ["Se", "4c", 0.0531, 0.25, 0.6287], ["Se", "4c", 0.2104, 0.25, 0.306], ["Se", "4c", 0.3721, 0.25, 0.5542]], "relaxed_in": "r²SCAN+rVV10", "starting_structure": "a measured one from the Crystallography Open Database"}, "ground_state": {"method": "r²SCAN+rVV10", "program": "our DFT code", "energy_above_hull_meV_per_atom": 0, "magnetic_order": "none"}, "notes_on_the_results": {"notes": ["Charges from +1 to −1 were calculated, in a supercell of 60 atoms whose images lie 11.6 Å apart. There, at one mean-value k-point, away from Γ, VASP relaxed 55 defect structures with PBEsol, and then, with r²SCAN+rVV10, the best at each charge that the defect held. A relaxation stops, often at its first step in the second functional, once it is predicted to gain under 4 meV more in the first or 8 meV in the second, and that gain is counted. One that runs out of steps may have up to 50 meV left. The size correction (after Kumagai and Oba) uses a static permittivity of 13 to 111 by axis. Each of two sites of Sb had its own search through the charges. The numbers here are for the site Sb2, on which the defect costs least in r²SCAN+rVV10, to within 0.05 eV, at a charge of +1.", "VASP then relaxed the perfect cell and three of the defect's structures in DD-RSH-CAM, on the same lattice but without dispersion forces. The perfect cell's atoms moved by up to 0.07 Å, which gained 0.55 eV, and the defect's structures were given the same moves beforehand. The valence-band top is the perfect cell's highest level, moved by r²SCAN's step from its k-point to the true top. The gap of 1.38 eV is DD-RSH-CAM's by our DFT code on r²SCAN's structure, plus the 0.04 eV by which relaxing widened it at the cell's k-point. These values leave out spin–orbit coupling, which narrows the ground state's gap by 0.08 eV. DD-RSH-CAM's share of exact exchange falls from 100% at short range to 7% at long range, which is the inverse of the crystal's electronic permittivity, and is half way between at 0.4 Å.", "With r²SCAN+rVV10, VASP also relaxed the states that are stable or nearly so in a larger supercell, of 120 atoms whose images lie 16.7 Å apart, and corrected them likewise. That changed their energies by −0.03 eV at +1, −0.05 eV at 0 and −0.01 eV at −1. DD-RSH-CAM wasn't run in that cell, and its energies at those charges are given the same changes.", "As the Fermi level rises through the gap, the defect's charge goes from +1 to −1. (+1/−1) lies 1.07 eV above the valence-band top and 0.31 eV below the conduction-band bottom. It takes more than one electron at once (negative U), and there the charge 0 lies 0.25 eV higher.", "Counting from the valence-band top, the study from r²SCAN+rVV10's energies, in HSE06's gap of 1.4 eV, has (+1/−1) at 0.96 eV. That puts (+1/−1) 0.45 eV below HSE06's conduction-band bottom.", "At a charge of −1, it has 5 Se at 2.39 to 3.01 Å, where Sb had 5 Se at 2.54 to 2.95 Å. At a charge of +1, it has 4 Se at 2.24 to 2.32 Å, where Sb had 5 Se at 2.54 to 2.95 Å (of which 1 Se is now 3.75 Å away), and lies 1.0 Å off the site, and one Se atom has moved 0.9 Å towards the defect's site.", "The defect's own relaxation in DD-RSH-CAM gained 0.08 eV at +1, 0.02 eV at 0 and 0.02 eV at −1.", "The following capture's numbers are only for information, and aren't settled, since one of its two states isn't counted as stable. At a charge of −1 the defect can capture a hole from the valence-band top, which frees 0.82 eV. The atoms then move, by 5.9 amu^½ Å in mass-weighted distance, and give 0.50 eV to phonons, so the emission peaks at 0.32 eV. Of that relaxation, 0.09 eV is the correction for the cell's size, mostly for the ions' polarisation beyond it. The motion and its forces are only those within the cell. By the forces that set off that motion, the phonons' mean energy is 20 meV, and so the Huang–Rhys factor is 25. That makes the band 0.24 eV wide at half its height in the cold, and 0.39 eV at 300 K. The two states' parabolas cross 0.05 eV up, which is the classical barrier to capture without light. Any error in DD-RSH-CAM's gap passes into these energies. This capture is at the level (0/−1), 0.82 eV above the valence-band top and 0.56 eV below the conduction-band bottom. That isn't among the levels above, since the state at a charge of 0 misses being stable by 0.25 eV where it comes nearest. In that state, with one unpaired electron and 35% of the atoms' spin on one Si, it has 5 Se at 2.30 to 2.71 Å, where Sb had 5 Se at 2.54 to 2.95 Å, and lies 0.5 Å off the site.", "Not every starting structure settled in the search for a distortion that traps an electron at a charge of +1, so a lower state at a charge of 0 may have been missed.", "The levels on the other site are only for information, and are from r²SCAN+rVV10's energies in the first supercell, counted from HSE06's valence-band top. On Sb1 it costs 0.08 eV more in mid-gap, and has (+3/+1) at 0.46 eV; (+1/−1) at 0.88 eV.", "The functionals r²SCAN+rVV10, HSE06 and DD-RSH-CAM agree that this defect can turn positive (a donor level) or negative (an acceptor level), and that it is stable at a charge of +1 and −1. A level counts here however deep it is, and needn't dope the crystal. The one level that can be compared is (+1/−1): r²SCAN+rVV10, HSE06 and DD-RSH-CAM put it 68%, 74% and 78% of the way up their gaps, and differ by 10% of the gap. These results aren't independent: each hybrid starts from r²SCAN+rVV10's structures and spins and tries no other charge, and r²SCAN+rVV10 takes HSE06's band edges.", "Across a series of dopants on Sb's site in this crystal, r²SCAN+rVV10, HSE06 and DD-RSH-CAM mostly agree on the trend of the levels that all three give as values. Among 8 dopants, 13 pairs of those levels have the same charges and lie at least 5% of the gap apart in some functional, and all three put 12 of these pairs in the same order. That leaves out any level that one of them doesn't settle, on which they may agree less. On whether a dopant can turn positive, negative, both or neither anywhere in the gap, they agree for 10 of the 10 whose stable charges all three give."]}, "run_times": {"this_property": ["Our DFT code, r²SCAN DFPT permittivity and Born charges with their ground state (20 atoms, 40 k-points, 240-point k-mesh for the density and further k-points of its own for the field's response): 6.2 min on 16 vCPUs (AMD EPYC).", "Our DFT code, RPA@r²SCAN dielectric matrix at one q-point with its ground state (20 atoms, 2 k-points, 2,319 empty bands, 100 eV screening cutoff): 1.7 min on 16 vCPUs (AMD EPYC).", "Our DFT code, DD-RSH-CAM single point (20 atoms, 32 k-points): 3.4 min on 32 vCPUs (AMD EPYC).", "Our DFT code, DD-RSH-CAM's screened stand-in single point with band energies (20 atoms, 32 k-points, bands at 4 k-points): 4.3 min on 32 vCPUs (AMD EPYC).", "Our DFT code, r²SCAN single point (20 atoms, 20 k-points): 16 s on 4 vCPUs (AMD EPYC).", "Our DFT code, r²SCAN single point (20 atoms, 84 k-points): 13 s on 16 vCPUs (AMD EPYC).", "Our DFT code, r²SCAN single point with band energies, 3 runs (20 atoms, 20 k-points): from 10 s (bands at 41 k-points) to 18 s (bands at 59 k-points) on 16 vCPUs (AMD EPYC), summing to 44 s.", "Our DFT code, r²SCAN single point with band energies (20 atoms, 32 k-points, bands at 4 k-points): 24 s on 4 vCPUs (AMD EPYC).", "Our DFT code, HSE06 single point with band energies (20 atoms, 32 k-points, bands at 4 k-points): 4.3 min on 32 vCPUs (AMD EPYC).", "Our DFT code, r²SCAN DFPT Γ-point phonons, permittivity and Born charges with their ground state (20 atoms, 40 k-points, 240-point k-mesh for the density and further k-points of its own for the field's response): 8.1 min on 16 vCPUs (AMD EPYC).", "Our DFT code, r²SCAN DFPT Γ-point phonons with their ground state (20 atoms, 162 k-points): 3.9 min on 16 vCPUs (AMD EPYC).", "pydefect, finite-size charge corrections, 59 runs: 2 to 4 s each on 4 vCPUs, summing to 2.4 min.", "Its runs, timed or not, include those on the perfect crystal, and the semilocal search for the defect's structures."]}}